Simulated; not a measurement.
{"formula": "Sc3IrPd2Sn3", "space_group": "P-62m", "property": "band gap", "method": {"name": "HSE06, without phonons or spin–orbit coupling", "program": "dft", "known_error": "In our tests HSE06 closed several narrow gaps, of up to 0.3 eV, and an optical one of 0.75 eV. A zero can also be false where the real crystal has a lower symmetry."}, "structure": {"cell": {"a": 7.48, "c": 3.589}, "sites": [["Sc", "3f", 0.3876, 0, 0], ["Ir", "1a", 0, 0, 0], ["Pd", "2d", "1/3", "2/3", 0.5], ["Sn", "3g", 0.7269, 0, 0.5]], "relaxed_in": "r²SCAN", "starting_structure": "a calculated one from the Open Quantum Materials Database"}, "values": {"band_gap_eV": 0.0, "band_gap_with_spin_orbit_eV": null}, "ground_state": {"method": "r²SCAN", "program": "dft", "energy_above_hull_meV_per_atom": 0, "band_gap_eV": 0.0, "band_gap_with_spin_orbit_eV": 0.0, "magnetic_order": "none"}, "notes_on_the_results": {"notes": ["HSE06 with spin–orbit coupling wasn't run, since so plain a metal would have no gap with it either."]}, "run_times": {"this_property": ["HSE06 single point with band energies (9 atoms, 128 k-points, bands at 5 k-points): 67 s on 16 vCPUs (AMD EPYC)."]}}